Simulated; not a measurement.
{"formula": "Sc2IrPtGa4", "space_group": "Amm2", "property": "optical response and colour of a metal", "method": {"name": "r²SCAN", "program": "dft", "known_error": "In our tests on 21 metals, its reflectance near 633 nm missed the measured one by 4 percentage points in the median, but by 19 to 28 in copper, TiN and AuAl₂, and in an earlier test by 38 in VN."}, "notes": ["The spectrum is that of independent particles, without local fields or spin–orbit coupling. The free electrons' damping isn't calculated, but taken as 0.1 eV. The transitions between bands are smeared by 0.1 eV, and their lifetimes, which would smooth peaks and dips, are left out.", "A reflectance is a flat surface's at normal incidence, and the colour is that of its mirror reflection in daylight. They and ε are means over polarisations. The film is free-standing and has that mean ε, and the sunlight is AM1.5G. The sphere is far smaller than the wavelength, and a value for a range is a mean over photon energy.", "The lowest plasmon is taken as the first energy at which ε₁ rises through zero with an ε₂ under 2, or under 5 if that zero is sharp. The strongest peak of energy loss can lie far higher. Over 8 eV ε₁ often grazes zero, so the plasmon can be many eV wide, and another zero could have counted. Its energy hasn't been tested against measurement."], "structure": {"cell": {"a": 6.586, "b": 4.2, "c": 9.714}, "sites": [["Sc", "2a", 0, 0, 0], ["Sc", "2b", 0.5, 0, 0.167], ["Ir", "2a", 0, 0, 0.2878], ["Pt", "2b", 0.5, 0, 0.879], ["Ga", "4c", 0.1989, 0, 0.7133], ["Ga", "4c", 0.2985, 0, 0.4522]], "relaxed_in": "r²SCAN", "starting_structure": "a calculated one from the Open Quantum Materials Database"}, "values": {"unscreened_plasma_energy_of_free_electrons_eV": 4.45, "least_unscreened_plasma_energy_over_polarisations_eV": 3.88, "polarisation_of_plasmon_and_onset": "along b", "lowest_plasmon_eV": 16.03, "interband_onset_eV": null, "reflectance_percent": {"450 nm": 48, "550 nm": 50, "633 nm": 58, "650 nm": 58}, "permittivity_at_633_nm": {"ε1": -3.4, "ε2": 20}, "interband_ε2": {"0.5 eV": 49, "0.75 eV": 29, "1 eV": 24, "1.25 eV": 21, "1.5 eV": 24, "2 eV": 18, "3 eV": 13, "5 eV": 9.3}, "plasmonic_quality_−ε1/ε2_at_633_nm": 0.17, "colour_CIELAB": {"L*": 77, "a*": 5, "b*": 4, "C*": 7}, "sunlight_absorbed_by_an_opaque_piece_percent": 43, "daylight_through_a_10_nm_film_percent": 28, "width_of_hyperbolic_range_eV": 0.0, "absorption_of_a_small_sphere_in_water_um2_per_um3": {"400 to 700 nm": 16, "700 to 1350 nm": 5.5}, "mean_interband_ε2_from_800_to_2500_nm": 27}, "ground_state": {"method": "r²SCAN", "program": "dft", "energy_above_hull_meV_per_atom": 12, "magnetic_order": "none"}, "notes_on_the_results": {"notes": ["The free electrons' plasma energy is 4.45 eV (3.9 along a, 5.2 along b and 4.2 along c). The plasmon is given for light polarised along b, where the crystal conducts best. That polarisation's ε₁ first rises through zero at 2.41 eV, but with an ε₂ of 8.5 that is too damped to count as a plasmon. The lowest zero that is sharp, or has little loss, is the plasmon at 16.03 eV.", "For light polarised along b, the ε₂ of the transitions between bands is already over 1 at 0.3 eV, the lowest energy that is looked at, so no onset is given. A clear window, in which it stays under 1 just above the plasmon, is looked for only where the plasmon lies under 5 eV.", "At 633 nm, by axis, ε is −4.0 + 25i along a, −7.6 + 16i along b and 1.5 + 18i along c. Depending on the polarisation, it reflects 60% along a, 61% along b and 51% along c, a contrast of 11 points by the unrounded values.", "The absorption of a small sphere of it in water has no strong, clear peak between 0.5 and 5 eV, but rises to 53 μm² per μm³ by 5 eV. The sphere's plasmon needs ε₁ near −3.5 and a small ε₂.", "From 0.94 eV to 5.21 eV, ε₁ is negative for one polarisation and positive for another, and that is the widest of several such stretches. But to count as hyperbolic it has to be larger in size than ε₂ in both, and no such range is 0.05 eV wide. Within that stretch it comes nearest at 1.36 eV, where ε is 9.3 + 29i along a, −12 + 17i along b and 10 + 21i along c."]}, "run_times": {"this_property": ["r²SCAN single point with independent-particle optics (8 atoms, 540 k-points, 270-point k-mesh for the optics, 117 bands, k·p interpolation between the k-points): 1.9 min on 4 vCPUs (AMD EPYC)."]}}